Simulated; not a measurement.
{"formula": "Mn3Sn", "space_group": "P6_3/mmc", "property": "relaxed structure and ground state", "method": {"name": "rVV10", "program": "VASP 6.6.1", "in_general": "The crystal is relaxed with density functional theory in VASP, a plane-wave PAW code, using rVV10, a nonlocal van der Waals functional, with spin. DFT starts from a learned potential's guess (PET-MAD or PET-OMat) where that lies near the starting structure, and from the starting structure too where the guess goes far. A few collinear magnetic orders are tried wherever a moment survives, and the relaxation keeps the starting symmetry unless such an order lowers it. All this is at 0 K, for perfectly ordered crystals, without zero-point energy, spin–orbit coupling or a Hubbard U. VASP gives the energies, forces and stresses, and our own optimiser moves the atoms and the cell, with the stress corrected for the finite cutoff.", "caveats": ["This functional's exchange is a GGA's, which makes a magnetic insulator's gap far too narrow, or closes it. In our test rev-vdW-DF2 gave NiCl₂ 1.0 eV, where HSE06 gave 4.2.", "Real crystals have a little extra Mn on the Sn sites. This is the ideal Mn₃Sn."]}, "notes": ["This functional's exchange is a GGA's, which makes a magnetic insulator's gap far too narrow, or closes it. In our test rev-vdW-DF2 gave NiCl₂ 1.0 eV, where HSE06 gave 4.2."], "structure": {"cell": {"a": 5.462, "c": 4.354}, "sites": [["Mn", "6h", 0.8466, 0.6932, 0.25], ["Sn", "2c", "1/3", "2/3", 0.25]], "relaxed_in": "rVV10", "starting_structure": "a measured one from the Crystallography Open Database", "before_relaxation": {"space_group": "P6_3/mmc", "cell": {"a": 5.67, "c": 4.53}, "sites": [["Mn", "6h", 0.833, 0.666, 0.25], ["Sn", "2c", "1/3", "2/3", 0.25]]}}, "values": {"volume_Å3_per_atom": 14.06, "density_g_per_cm3": 8.37, "formation_energy_eV_per_atom": 0.139, "band_gap_eV": 0.0, "magnetic_order": "antiferromagnetic", "net_spin_moment_μB_per_formula_unit": 0.0, "largest_atomic_spin_moment_μB": 1.88}, "measured": ["Measured at an unlisted temperature: a = 5.670 Å and c = 4.530 Å (Transactions of the Metallurgical Society of AIME 242, 1661, 1968; COD 1522909). The relaxed volume is 10.8% smaller. In the measured cell, the relaxed fractional coordinates put every atom within 0.14 Å of its measured place."], "notes_on_the_results": {"notes": ["Relaxed Mn₃Sn: space group P6_3/mmc, 8 atoms in the primitive cell, 14.06 Å³ per atom, 8.37 g/cm³", "Neighbours: Mn has 8 Mn (2 at 2.51, 4 at 2.62 and 2 at 2.95 Å) and 4 Sn (2 at 2.73 and 2 at 2.76 Å) [anticuboctahedron]. Sn has 12 Mn (6 at 2.73 and 6 at 2.76 Å) [anticuboctahedron]. The shortest Sn–Sn distance is 3.83 Å.", "DFT ends in this structure both from the starting structure and from a learned potential's guess.", "Formation energy: 0.139 eV per atom, from antiferromagnetic γ-Mn (space group I4/mmm, not its usual form) and grey Sn (space group Fd-3m).", "Magnetism: antiferromagnetic, with no net moment. Spins are parallel out to 2.51 Å, and opposed in all of the Mn–Mn pairs at 2.62 Å and in none at 2.95 Å. The spins form alternating (001) layers, 2.2 Å apart. The moments within atomic spheres, whose radii are about 0.4 of each atom's shortest bond and so grow with it, are Mn ±1.88 μB.", "This is the lowest state found from 19 collinear starts. On the structure relaxed from parallel spins, rougher runs with fewer k-points give the states these energies in meV per Mn, by the share of Mn–Mn pairs that are opposed: this order (none at 2.48 Å, all at 2.60 Å and none at 2.99 Å), −21; none at 2.48 Å, all at 2.60 Å and 2/3 at 2.99 Å, −9.0; none at 2.48 Å, half at 2.60 Å and none at 2.99 Å, −4.7; parallel, 0. With each relaxed and with the full k-points, this state lies 24 meV per Mn below parallel spins. The list leaves out further states, from +0.6 up.", "Band gap (rVV10): none, so it is a metal. The density of states at the Fermi level, averaged over about 0.1 eV, is 0.69 per eV per atom."]}, "run_times": {"this_calculation": ["VASP, rVV10 single point, 17 runs (8 atoms): from 45 s (4×4×4 k-mesh, spin-polarised, light settings) to 3.6 min (576 k-points, spin-polarised) on 16 vCPUs (AMD EPYC), summing to 40 min.", "VASP, rVV10 single point, 8 runs (16 atoms, spin-polarised): from 3.2 min (144 k-points, light settings) to 14 min (320 k-points) on 32 vCPUs, summing to 59 min.", "The learned potential PET-OMat, finite-difference Hessian to precondition DFT's relaxation, 9 runs: from 8 s to 12 s (both of those: 8 atoms) on 4 vCPUs (Intel Xeon), summing to 90 s.", "VASP, rVV10 relaxation, 6 runs (8 atoms, spin-polarised): from 7.6 min (252 k-points, 4 steps) to 27 min (192 k-points, 9 steps) on 16 vCPUs, summing to 98 min.", "VASP, rVV10 relaxation, 3 runs (16 atoms, spin-polarised): from 15 min (144 k-points, 5 steps) to 38 min (108 k-points, 7 steps) on 32 vCPUs, summing to 81 min.", "VASP, rVV10 single point with band energies (8 atoms, 640 k-points, bands at 106 k-points, spin-polarised): 8.5 min on 16 vCPUs (Intel Xeon).", "Together these used 114 vCPU-hours."]}}